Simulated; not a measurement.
{"fragment": "Ru(C2H5)F4", "formula": "RuC2H5F4", "face": "RuAl(100)", "about": "Part of a network of reactions for the thermal atomic layer deposition of RuAl on itself. The slab was cut from the crystal at rev-vdW-DF2's lattice (a = 2.993 Å), and is 8.8 Å thick, with its lowest 57% of atoms held and Al outermost. In rev-vdW-DF2 it had the lowest surface energy of 8 endings of 5 low-index faces that aren't polar, each in its smallest cell, at chemical potentials midway between those of the film's equilibria with its two neighbouring solids. In rev-vdW-DF2's tests of this slab with Cl, CO and an adatom, a finer k-mesh than the energies' moved an energy of adsorption by up to 0.02 eV (0.9%), a wider cell (where the site was the same) by 0.02 eV (0.9%), and more held layers by 0.02 eV (1.2%), where the percentages are of those energies' mean size.", "method": "Plane-wave PAW DFT. rev-vdW-DF2 made the structures and vibrations, from starts that learned potentials proposed, and r²SCAN+rVV10, optB88-vdW and RPBE are single points on those structures. optB88-vdW is close kin to rev-vdW-DF2, so their agreement shows little, and RPBE has no dispersion, so it binds large fragments too weakly. A star marks what is adsorbed. Each fragment is alone in its cell on a clean face, where a film that grows is crowded and rough. Energies are electronic, with no zero-point energy unless they say so. The slab is Al48Ru36, with its lowest 48 atoms held, in a cell of 1.07 nm² by 27.5 Å, with a dipole correction. Its k-mesh is 2×2 shifted for structures and 3×3 for energies, which are extrapolated from a Gaussian smearing of 0.2 eV. Each energy had a search for lower electronic states. rev-vdW-DF2's also tested for a magnet, and the other methods have spin only where it found one. Free molecules and solids were relaxed in rev-vdW-DF2 too, in cells and meshes of their own, and each method has one cutoff for them and the slab. Atoms count as bonded within 1.22 times the sum of their covalent radii plus 0.1 Å, and hollows of different stacking aren't told apart. Wavenumbers are with the slab held still, so by the reduced mass the stretch of a bond to one of its atoms is too low, by up to about half where that atom is much the lighter.", "search": "The learned potential PET-MAD relaxed 112 starts, which were made by docking it at random sites. It then tried 96 changes to the lowest. Another learned potential relaxed 144 more starts. DFT relaxed 2 of the proposed structures.", "known_errors": ["Against 9 binding energies of H, O and small molecules on Ru, Rh and Ir, derived from measurements, the mean absolute error was 0.33 eV (29% of the mean size) in rev-vdW-DF2, 0.49 (43%) in r²SCAN+rVV10, 0.33 (29%) in optB88-vdW and 0.29 (25%) in RPBE. In rev-vdW-DF2, all of them were too strong. RPBE's error is mostly that of NH₃ and two alkanes, which it binds too weakly or not at all. In rev-vdW-DF2, 7 differences between them of over 0.2 eV (0.61 on average) were 25% off, and 100% had the right sign. So rev-vdW-DF2 missed our pass mark (0.2 eV and 25%, with differences under 50% off and 85% right in sign). Trends between faces are barely tested. No measured case had a halogen, a precursor or a large ligand, or was on Mo or a compound.", "In all 26 whole reactions that were checked against tabulated enthalpies (of metal halides, carbonyls and RuO₄), all four methods put the way from the gaseous precursor to the film too far uphill, by a mean 1.6 to 1.9 eV a molecule (47% to 57% of the mean size). Their spread doesn't show this error, and how it's shared among the steps is unknown.", "A random 75 early fragments were searched again, about three times as hard and from another seed. In rev-vdW-DF2 that found a state over 0.1 eV lower (3% of a mean formation energy) in 6 of them, by at most 0.8 eV. The larger ones among them had had about 50 to 65 starts on PET-MAD, where later ones have 112."], "first_starts_that_became_something_else_on_PET-MAD": {"Ru(C2H5)F3* + F*": 26, "Ru(C2H5)F2* + 2 F*": 5, "RuH(C2H4)F2* + 2 F*": 1, "RuH(C2H4)F3* + F*": 1, "others": 2}, "formation_energy_eV": {"reaction": "Ru(solid) + 2 CH4(g) + 4 HF(g) → Ru(C2H5)F4* + 3.5 H2(g)", "rev-vdW-DF2": -3.35, "r²SCAN+rVV10": -3.82, "optB88-vdW": -3.99, "RPBE": -2.13, "range": "1.86 eV, 56% of their mean size (0.64 eV without RPBE)", "signs": "agree"}, "in_rev-vdW-DF2": {"bonded": "Ru to 4 Al; F to 1 Al (×4)", "bonds_to_the_slab_Å": {"Ru1–Al(s)": [2.73, 2.73, 2.73, 2.74], "F9–Al(s)": [1.78], "F10–Al(s)": [1.79], "F11–Al(s)": [1.79], "F12–Al(s)": [1.79]}, "own_bonds_Å": {"Ru1–C2": 2.07, "C2–C5": 1.51, "Ru1–F9": 2.14, "Ru1–F10": 2.14, "Ru1–F11": 2.14, "Ru1–F12": 2.14}, "bader_charge_e": -2.87, "bader_charges_e": {"Ru1": 0.56, "C2": -0.12, "C5": 0.03, "F9": -0.83, "F10": -0.83, "F11": -0.83, "F12": -0.83}, "work_function_eV": {"clean": 3.36, "with_it": 4.55}, "largest_move_of_a_slab_atom_Å": 0.18, "structure_Å": "Ru1 0.00 0.00 1.92; C2 -0.04 -0.04 3.99; H3 -1.12 0.02 4.24; H4 0.33 -1.05 4.25; C5 0.77 1.06 4.65; H6 0.69 0.99 5.75; H7 1.84 0.99 4.39; H8 0.41 2.05 4.35; F9 2.10 0.41 1.96; F10 0.42 -2.10 1.97; F11 -2.10 -0.42 1.97; F12 -0.43 2.09 1.97; Al(s) 2.07 0.41 0.18; Al(s) -2.06 -0.41 0.18; Al(s) 0.42 -2.06 0.18; Al(s) -0.42 2.07 0.18"}, "run_times": ["a search for a fragment's poses with the learned potential PET-MAD (96 atoms): 695 s on 16 vCPUs (AMD EPYC).", "relaxations with a learned potential, and not DFT (96 atoms): 11 s on one shared H100.", "rev-vdW-DF2 relaxation of a slab, 3 runs (84 to 96 atoms): 28 to 723 s each on 16 vCPUs (AMD EPYC, Intel Xeon).", "rev-vdW-DF2 single point on a slab, with a search for lower electronic states, 3 runs (84 to 96 atoms): 16 to 289 s each on 16 vCPUs (AMD EPYC).", "r²SCAN+rVV10 single point on a slab, with a search for lower electronic states, 2 runs (84 to 96 atoms): 105 to 123 s each on 16 vCPUs (AMD EPYC).", "optB88-vdW single point on a slab, with a search for lower electronic states, 2 runs (84 to 96 atoms): 30 to 70 s each on 16 vCPUs (AMD EPYC, Intel Xeon).", "RPBE single point on a slab, with a search for lower electronic states, 2 runs (84 to 96 atoms): 25 to 37 s each on 16 vCPUs (AMD EPYC).", "rev-vdW-DF2 force constants of an adsorbate by finite differences in the DFT code, 2 runs (96 atoms): 495 to 885 s each on 16 vCPUs (AMD EPYC, Intel Xeon)."]}